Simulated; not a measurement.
{"formula": "SrNi4O8", "space_group": "R-3m", "property": "infrared spectrum", "method": {"name": "PBEsol+U (U = 6.2 eV on Ni), from the harmonic vibrations at Γ and the Born charges", "program": "dft", "known_error": "In our tests of r²SCAN on 200 measured infrared and Raman lines of 41 crystals, half of the frequencies were within 1.6% and nine in ten within 7%, soft ones worst, but no intensity was compared with a measurement; none of those tests was in PBEsol+U."}, "notes": ["By symmetry, the optical modes are 3A1g + 4Eg, seen in Raman spectra alone; 6A2u + 8Eu, seen in infrared spectra alone; and 2A1u + A2g, seen in neither.", "The magnetic order has less symmetry than the atoms, and the modes are averaged over its domains, so any splitting that it causes is left out.", "The lines are at their harmonic, transverse frequencies. Stability away from Γ wasn't calculated. Only some are described one by one, mostly the strongest. Intensities are areas, averaged over directions and for a mole of the formula as it's written. A relative one has the largest as 100. Brackets give the direction of the field that is absorbed. Only the main shares of the kinetic energy are given. A line with no motion named may still stretch bonds.", "The remaining notes are on the crystal's structure and ground state.", "In our tests on oxides of divalent Mn or Ni, the gap in r²SCAN with a U was mostly too narrow, by up to 1.8 eV.", "r²SCAN+U can choose the wrong magnetic order, or give one to a crystal that really has none."], "caution": "The crystal's structure or ground state is in some doubt; see the notes after the results.", "structure": {"cell": {"a": 5.667, "c": 17.921}, "sites": [["Sr", "3a", 0, 0, 0], ["Ni", "3b", 0, 0, 0.5], ["Ni", "9d", 0.5, 0, 0.5], ["O", "6c", 0, 0, 0.2199], ["O", "18h", 0.1562, 0.8438, 0.1114]], "relaxed_in": "r²SCAN+U (U = 2.4 eV on Ni)", "starting_structure": "a calculated one from the Materials Project"}, "values": {"infrared_active_lines": 14, "strongest_line_cm-1": 541, "its_intensity_km_per_mol": 2523, "total_intensity_km_per_mol": 6510, "highest_polar_longitudinal_frequency_cm-1": 658, "lines": [{"frequency_cm-1": 95, "symmetry": "Eu (⊥ c)", "relative_intensity": 3, "raman_active": false, "kinetic_energy": "Sr 78%"}, {"frequency_cm-1": 182, "symmetry": "A2u (∥ c)", "relative_intensity": 5, "raman_active": false, "kinetic_energy": "Ni 58%, Sr 28%"}, {"frequency_cm-1": 193, "symmetry": "A2u (∥ c)", "relative_intensity": 5, "raman_active": false, "kinetic_energy": "Sr 51%, Ni 47%"}, {"frequency_cm-1": 378, "symmetry": "Eu (⊥ c)", "relative_intensity": 7, "raman_active": false, "kinetic_energy": "Ni 79%, O 21%"}, {"frequency_cm-1": 525, "symmetry": "Eu (⊥ c)", "relative_intensity": 24, "raman_active": false, "kinetic_energy": "O 81%, Ni 19%", "motion": "stretches Ni–O"}, {"frequency_cm-1": 535, "symmetry": "Eu (⊥ c)", "relative_intensity": 73, "raman_active": false, "kinetic_energy": "O 83%, Ni 17%", "motion": "stretches Ni–O"}, {"frequency_cm-1": 541, "symmetry": "Eu (⊥ c)", "relative_intensity": 100, "raman_active": false, "kinetic_energy": "O 71%, Ni 29%", "motion": "stretches Ni–O"}, {"frequency_cm-1": 546, "symmetry": "A2u (∥ c)", "relative_intensity": 3, "raman_active": false, "kinetic_energy": "O 84%, Ni 16%", "motion": "stretches Ni–O"}, {"frequency_cm-1": 606, "symmetry": "Eu (⊥ c)", "relative_intensity": 23, "raman_active": false, "kinetic_energy": "O 62%, Ni 38%", "motion": "stretches Ni–O"}, {"frequency_cm-1": 643, "symmetry": "A2u (∥ c)", "relative_intensity": 6, "raman_active": false, "kinetic_energy": "O 63%, Ni 37%", "motion": "stretches Ni–O"}], "all_absorbing_lines_cm-1": [95, 182, 193, 245, 264, 378, 421, 525, 535, 541, 546, 575, 606, 643], "their_relative_intensities": [3, 5, 5, 1, 2, 7, 1, 24, 73, 100, 3, 2, 23, 6]}, "ground_state": {"method": "r²SCAN+U", "program": "dft", "energy_above_hull_meV_per_atom": 37, "magnetic_order": "antiferromagnetic"}, "notes_on_the_results": {"notes": ["Perturbation theory here doesn't take r²SCAN+U with spin, so the crystal was relaxed again in PBEsol+U, with a U of 6.2 eV on Ni. These results are for that crystal, and the structure that is given is the one from which it began. The new cell is 0.4% smaller, and its gap on the k-mesh is 0.54 eV.", "The Born charges, as means over directions and each element's atoms, are 2.62 for Sr, 2.39 for Ni and −1.52 for O.", "The remaining notes are on the crystal's structure and ground state.", "Learned potentials relaxed some other structures of this formula and put them higher, and DFT didn't calculate them, so one may still be lower."]}, "run_times": {"this_property": ["PBEsol+U single point (26 atoms, 30 k-points, spin-polarised): 26 s on 4 vCPUs (AMD EPYC).", "PBEsol+U single point, 2 runs (26 atoms, spin-polarised): 50 s (192 k-points) and 68 s (120 k-points) on 16 vCPUs (AMD EPYC).", "PBEsol+U relaxation (26 atoms, 64 k-points, spin-polarised, 5 steps): 67 s on 16 vCPUs (AMD EPYC).", "PBEsol+U single point with band energies, 2 runs (26 atoms, 120 k-points, spin-polarised): 23 s (bands at 12 k-points) and 46 s (bands at 112 k-points) on 16 vCPUs (AMD EPYC).", "PBEsol+U DFPT Γ-point phonons, permittivity and Born charges with their ground state (26 atoms, 120 k-points, 240-point k-mesh for the field's response in a reduced basis, spin-polarised): 83 min on 32 vCPUs (AMD EPYC).", "Together these used 45 vCPU-hours."]}}